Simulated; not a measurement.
{"formula": "LiSbS2", "space_group": "C2/c", "property": "electric field gradients and quadrupole couplings", "method": {"name": "r²SCAN", "program": "dft", "known_error": "In our tests on 74 crystals, 83 quadrupole couplings of various elements lay typically 10% from the measured ones, and within 25% four times in five, though small ones can be far off."}, "notes": ["The gradients are for atoms at rest. Vzz is the tensor's principal value of largest size. A coupling is the size of eQVzz/h, for the isotope's tabulated quadrupole moment Q (Stone, IAEA, INDC(NDS)-0833, 2021).", "Spin–orbit coupling is left out, which can move the gradients at and beside Sb. In our tests it moved some heavy elements' by next to nothing, and Bi's in Bi₂Se₃ by over half.", "The remaining notes are on the crystal's structure and ground state.", "A real form can lie above another if it is made at high pressure or temperature. DFT can also misrank two forms, as r²SCAN puts rutile above anatase, and hcp Co above bcc."], "caution": "Some of these results are doubtful; see the notes after them.", "values": {"sites": {"Li": {"Vzz_1e21_V_per_m2": 0.018, "asymmetry": 0.39, "isotope": "7Li", "quadrupole_coupling_size_MHz": 0.017, "highest_NQR_line_MHz": 0.009}, "Sb": {"Vzz_1e21_V_per_m2": -21.6, "asymmetry": 0.87, "Vzz_axis": "along b", "isotope": "121Sb", "quadrupole_coupling_size_MHz": 284, "highest_NQR_line_MHz": 76.7}, "S": {"Vzz_1e21_V_per_m2": 10.4, "asymmetry": 0.92, "isotope": "33S", "quadrupole_coupling_size_MHz": 17.5, "highest_NQR_line_MHz": 9.93}}}, "structure": {"cell": {"a": 7.962, "b": 7.979, "c": 6.721, "beta": 126.03}, "sites": [["Li", "4e", 0, 0.1262, 0.25], ["Sb", "4e", 0, 0.6441, 0.25], ["S", "8f", 0.2288, 0.1531, 0.7422]], "relaxed_in": "r²SCAN", "starting_structure": "a calculated one from the Materials Project"}, "ground_state": {"method": "r²SCAN", "program": "dft", "energy_above_hull_meV_per_atom": 15, "magnetic_order": "none"}, "notes_on_the_results": {"notes": ["By Löwdin's projections, Sb's p orbital along the axis of Vzz holds 0.92 electrons, and the two across it 0.74 each on average. These counts move charge from anions to cations, so they compare only between sites with like neighbours, and to about 0.03 electron. In our tests an imbalance of under 0.2 electron followed the gradient poorly.", "Where the asymmetry is near 1, Vzz's sign and axis say little.", "The remaining notes are on the crystal's structure and ground state.", "The crystal lies 15 meV per atom above another structure of this formula, one from our own calculations in space group Pnma.", "Without spin–orbit coupling, a narrow gap in r²SCAN of a compound of Sb, Te, Hg or Tl can be too wide as well as too narrow."]}, "run_times": {"this_property": ["r²SCAN single point with electric field gradients (8 atoms, 245 k-points): 7 s on 4 vCPUs (AMD EPYC).", "r²SCAN single point (8 atoms, 245 k-points): 17 s on 4 vCPUs (AMD EPYC).", "Together these used 96 vCPU-seconds."]}}